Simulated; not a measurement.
{"material": "amorphous SiO₂/largely crystalline HfO₂ with an oxide layer of 75% W and 25% Sr", "family": "dipole layers between amorphous silica and largely crystalline hafnia", "design": {"dopant": "W", "codopant": "Sr", "share": 25}, "added_cations_1e14_per_cm2": {"Sr": 1.81, "W": 5.44}, "method": "Learned potentials made this structure. NEP89 quenched the two films, and PET-MAD relaxed them, and then, with every mass set to 25 u, melted the middle of the stack at 5000 K, held it at 3200 K for 4.5 ps, cooled it to 1400 K in 9 ps and then to 100 K, and relaxed it. r²SCAN at 500 eV (PAW, Γ point, dipole correction) then relaxed it for up to 12 steps, towards 0.12 eV/Å. Atoms tagged 0 stayed where the potentials put them, and those tagged 2 moved as one body. The undoped stacks' and crystalline oxides' values were calculated beforehand in the DFT code, with the same PAW files. A threshold shift is the vacuum step of a blank, which is the same stack with a layer of HfO₂, less this stack's.", "check_against_measurements": "This method missed its check: for six elements, differences between mean shifts were 0.32 V off, where 0.25 was allowed and predicting no change gives 0.44. That supports a large change's direction, and not its size. The other quantities are unchecked. Measured with Sr alone, in other stacks: the most negative of five caps of unknown dose (Kirsch et al., Applied Physics Letters, 2008), whose shifts were 0.25 to 0.6 V in size (Sivasubramani et al., VLSI Symposium 2007). No measured shift was compared for W.", "limits": "There is no silicon channel, gate metal or fixed charge, and the layer was put at the interface by hand. The potentials have no explicit long-range electrostatics. PET-MAD's energies favour large dipoles more than r²SCAN's do, so it probably exaggerates differences between layers. The slab's free faces can set its gap. The melt's height is fixed by an assumed volume for each oxide, which the added thickness mostly repeats.", "note": "This is one small glass. Its step scatters from glass to glass by 0.6 to 1.2 V, depending on the layer, so only the mean of many is a prediction. A state's shares are as the DFT code divides it among the atoms, and another division would give other shares.", "zero_of_the_shifts": "The blank only adds HfO₂ to HfO₂, which should shift nothing, yet its vacuum step lies 0.26 ± 0.05 V from that of the stack with no layer, for an unknown cause. So the zero of these shifts is unsure by about that much, and those from the blank were mostly more negative than the measured ones.", "threshold_shift_of_all_cells_V": {"mean": -0.501, "standard_error": 0.077, "cells": 128, "mean_from_the_stack_with_no_layer": -0.236}, "r2SCAN": {"vacuum_step_hafnia_less_silica_eV": -0.438, "slab_gap_eV": 2.992, "highest_filled_state_shares": {"Si": 0.0, "O": 0.95, "Hf": 0.05, "W": 0.0, "Sr": 0.0}, "lowest_empty_state_shares": {"Si": 0.0, "O": 0.38, "Hf": 0.05, "W": 0.57, "Sr": 0.0}, "threshold_shift_V": -1.102, "largest_force_left_eV_per_angstrom": 0.104, "dopants": {"Sr": {"effective_coordination_number": 5.35, "oxygen_bond_angstrom": 2.571, "share_of_its_oxygens_on_Si": 0.36, "share_of_its_oxygens_on_Hf": 0.55}, "W": {"effective_coordination_number": 4.47, "oxygen_bond_angstrom": 1.826, "share_of_its_oxygens_on_Si": 0.11, "share_of_its_oxygens_on_Hf": 0.71}}, "Si_O_Si_bridges": 45, "oxygens_on_one_Si": 6, "O_O_bonds": 0}, "structure_from_the_learned_potentials": {"cell_angstrom": [10.5, 10.5, 31.0], "elements": "Si O Si O O O O Si Si Si O Si Si O O O O O Si O O O Si Si O O Si O O Si Si O Si O O O O O Si O O Si O O O O O Si Si O O O O Si Si O O O O O O Si Si O O O O Si O Si O O O Hf Hf O Hf Hf O Hf Hf O O O O O O O O O Hf Hf Hf O O O O O O O Hf Hf Hf Hf O O O O Hf O O O Hf O O Hf O O O O O Hf O O O O O Hf O O O O Hf O Hf Hf Hf Hf O O O O O Hf O O O W O O W W W O O W O O O O O O O O O O O Sr Sr W O O", "tags": "1111100100001101100111010101011000010011100001010010110000011100101110112221112112112111112221111212111212121111121222121121221211121111121112211111111111111111111111111111", "positions_angstrom": [[6.477, 6.696, 10.02], [8.424, 9.517, 12.289], [1.861, 4.509, 10.848], [2.972, 1.579, 12.828], [7.176, 0.428, 10.072], [4.228, 0.771, 6.272], [3.615, 0.023, 8.627], [10.253, 6.258, 10.39], [8.544, 1.323, 6.388], [1.654, 8.799, 6.892], [7.317, 7.693, 6.37], [6.32, 3.353, 6.424], [8.023, 4.359, 11.081], [7.574, 3.31, 9.948], [10.498, 6.438, 8.814], [6.91, 5.534, 11.101], [9.447, 4.882, 10.613], [3.289, 8.769, 6.723], [4.272, 9.977, 7.242], [6.973, 7.999, 10.838], [0.5, 9.71, 12.348], [9.474, 7.416, 11.179], [1.027, 1.058, 6.104], [6.066, 3.191, 9.383], [3.034, 5.487, 8.289], [5.299, 2.259, 10.435], [7.544, 6.204, 7.012], [0.182, 10.398, 14.788], [8.376, 9.32, 8.252], [3.141, 0.317, 11.76], [8.226, 2.118, 13.01], [3.107, 3.1, 7.398], [0.102, 6.146, 7.234], [7.594, 2.522, 5.84], [7.888, 10.376, 5.972], [2.354, 3.751, 17.206], [9.104, 5.886, 6.705], [1.35, 9.315, 8.434], [2.168, 2.927, 13.383], [9.781, 10.49, 10.149], [1.186, 5.976, 11.06], [2.081, 4.222, 7.934], [1.308, 1.248, 7.709], [0.946, 4.78, 6.926], [2.177, 1.953, 5.325], [1.461, 3.556, 12.057], [8.712, 1.345, 8.033], [6.044, 0.971, 11.106], [7.343, 9.203, 6.972], [6.665, 4.953, 6.432], [8.455, 2.071, 14.592], [1.139, 9.95, 5.845], [4.74, 0.083, 11.449], [4.088, 5.518, 9.517], [8.544, 0.18, 9.156], [5.803, 9.532, 7.364], [6.145, 2.661, 7.903], [0.892, 7.412, 6.584], [7.179, 6.339, 8.591], [8.12, 3.669, 12.531], [1.475, 3.815, 9.407], [9.697, 10.391, 11.778], [2.012, 0.276, 8.82], [4.918, 3.121, 5.587], [3.439, 4.87, 10.846], [10.025, 1.533, 5.743], [2.135, 0.575, 10.458], [8.154, 7.965, 11.967], [5.318, 4.568, 9.156], [3.613, 2.255, 6.098], [4.87, 6.908, 9.804], [6.754, 1.47, 12.531], [2.04, 9.548, 23.826], [9.046, 7.876, 24.956], [0.307, 5.44, 23.348], [0.228, 6.06, 21.33], [9.036, 2.552, 22.738], [10.209, 1.741, 15.649], [9.055, 4.45, 23.853], [8.938, 2.318, 18.747], [5.522, 7.705, 21.15], [7.296, 6.631, 25.084], [5.546, 1.862, 20.635], [7.23, 0.974, 22.552], [5.544, 1.484, 24.53], [9.513, 4.16, 19.448], [1.823, 6.754, 19.396], [2.099, 10.148, 19.256], [8.955, 1.666, 20.787], [0.304, 3.483, 22.349], [3.787, 0.149, 24.363], [7.288, 0.148, 24.374], [5.543, 7.885, 24.949], [9.024, 9.623, 20.119], [3.792, 3.514, 22.329], [7.325, 3.634, 18.264], [3.605, 8.905, 21.288], [3.798, 9.071, 25.666], [7.351, 10.005, 15.079], [9.046, 1.48, 24.546], [0.223, 0.121, 20.625], [8.612, 5.203, 17.719], [3.892, 0.33, 20.526], [3.806, 5.443, 23.346], [3.818, 6.27, 21.474], [2.045, 1.484, 24.528], [1.076, 8.601, 17.224], [2.035, 6.978, 23.149], [5.454, 7.653, 17.454], [3.888, 0.944, 22.502], [7.282, 8.743, 21.616], [3.866, 1.468, 18.657], [2.064, 2.553, 22.731], [5.557, 4.457, 23.843], [0.495, 8.708, 21.302], [0.285, 0.146, 24.373], [5.537, 6.977, 23.144], [3.796, 6.629, 25.087], [5.565, 9.762, 20.152], [0.292, 9.066, 25.674], [5.929, 1.28, 16.662], [7.317, 0.108, 20.709], [7.286, 9.069, 25.675], [9.167, 6.623, 19.281], [2.056, 4.454, 23.845], [0.297, 6.626, 25.093], [7.309, 3.517, 22.324], [7.311, 5.441, 23.346], [7.31, 6.261, 21.441], [6.935, 6.164, 17.037], [9.713, 3.232, 16.968], [5.545, 9.549, 23.814], [5.724, 2.392, 18.6], [0.247, 5.609, 17.634], [1.972, 2.21, 18.756], [8.91, 7.604, 21.099], [5.552, 2.574, 22.732], [2.042, 7.88, 24.955], [2.638, 9.768, 15.363], [0.191, 1.389, 18.997], [0.273, 0.9, 22.508], [9.049, 6.973, 23.148], [9.04, 9.544, 23.829], [2.182, 7.558, 21.21], [2.119, 1.651, 20.78], [8.982, 0.71, 17.03], [1.587, 1.055, 16.947], [0.471, 5.489, 19.449], [7.262, 1.062, 18.83], [5.952, 7.573, 15.326], [1.459, 9.343, 13.999], [3.9, 4.598, 17.504], [7.29, 0.064, 16.689], [3.205, 3.849, 14.152], [9.451, 1.413, 12.25], [2.277, 9.797, 17.337], [5.52, 7.085, 19.291], [2.862, 9.523, 12.711], [1.12, 7.658, 14.292], [0.903, 2.74, 14.41], [4.472, 4.187, 19.125], [8.908, 5.779, 15.646], [6.402, 4.918, 14.482], [3.941, 9.066, 17.531], [6.913, 9.078, 17.618], [7.866, 7.122, 13.341], [1.566, 4.062, 19.626], [0.956, 5.34, 15.33], [5.262, 2.653, 14.439], [7.225, 6.348, 14.977], [3.86, 6.293, 16.942], [5.102, 3.632, 16.668]]}, "structure_after_r2SCAN": {"cell_angstrom": [10.5, 10.5, 31.0], "elements": "Si O Si O O O O Si Si Si O Si Si O O O O O Si O O O Si Si O O Si O O Si Si O Si O O O O O Si O O Si O O O O O Si Si O O O O Si Si O O O O O O Si Si O O O O Si O Si O O O Hf Hf O Hf Hf O Hf Hf O O O O O O O O O Hf Hf Hf O O O O O O O Hf Hf Hf Hf O O O O Hf O O O Hf O O Hf O O O O O Hf O O O O O Hf O O O O Hf O Hf Hf Hf Hf O O O O O Hf O O O W O O W W W O O W O O O O O O O O O O O Sr Sr W O O", "tags": "1111100100001101100111010101011000010011100001010010110000011100101110112221112112112111112221111212111212121111121222121121221211121111121112211111111111111111111111111111", "positions_angstrom": [[6.466, 6.709, 10.01], [8.441, 9.54, 12.257], [1.851, 4.49, 10.828], [2.943, 1.514, 12.812], [7.167, 0.425, 10.044], [4.228, 0.771, 6.272], [3.615, 0.023, 8.627], [10.253, 6.271, 10.389], [8.544, 1.323, 6.388], [1.654, 8.799, 6.892], [7.317, 7.693, 6.37], [6.32, 3.353, 6.424], [7.994, 4.385, 11.08], [7.555, 3.328, 9.948], [10.498, 6.438, 8.814], [6.865, 5.543, 11.094], [9.412, 4.921, 10.617], [3.289, 8.769, 6.723], [4.272, 9.977, 7.242], [6.998, 8.02, 10.784], [0.536, 9.762, 12.239], [9.503, 7.459, 11.155], [1.027, 1.058, 6.104], [6.054, 3.202, 9.377], [3.034, 5.487, 8.289], [5.272, 2.253, 10.398], [7.544, 6.204, 7.012], [0.112, 10.273, 14.67], [8.376, 9.32, 8.252], [3.128, 0.271, 11.727], [8.195, 2.12, 12.958], [3.107, 3.1, 7.398], [0.102, 6.146, 7.234], [7.594, 2.522, 5.84], [7.888, 10.376, 5.972], [2.231, 3.668, 17.016], [9.104, 5.886, 6.705], [1.35, 9.315, 8.434], [2.104, 2.857, 13.328], [9.797, 10.503, 10.113], [1.177, 5.953, 11.062], [2.081, 4.222, 7.934], [1.308, 1.248, 7.709], [0.946, 4.78, 6.926], [2.177, 1.953, 5.325], [1.434, 3.494, 11.99], [8.712, 1.345, 8.033], [6.023, 0.963, 11.063], [7.343, 9.203, 6.972], [6.665, 4.953, 6.432], [8.389, 2.005, 14.53], [1.139, 9.95, 5.845], [4.731, 0.069, 11.413], [4.083, 5.522, 9.519], [8.544, 0.18, 9.156], [5.803, 9.532, 7.364], [6.145, 2.661, 7.903], [0.892, 7.412, 6.584], [7.179, 6.339, 8.591], [8.11, 3.686, 12.523], [1.462, 3.807, 9.388], [9.701, 10.422, 11.736], [2.012, 0.276, 8.82], [4.918, 3.121, 5.587], [3.429, 4.855, 10.834], [10.025, 1.533, 5.743], [2.134, 0.601, 10.436], [8.166, 7.993, 11.924], [5.306, 4.575, 9.139], [3.613, 2.255, 6.098], [4.859, 6.914, 9.8], [6.732, 1.482, 12.466], [1.907, 9.428, 23.61], [8.913, 7.757, 24.74], [0.174, 5.32, 23.132], [0.103, 5.966, 21.119], [8.903, 2.443, 22.541], [10.161, 1.621, 15.567], [8.923, 4.331, 23.637], [8.812, 2.236, 18.585], [5.381, 7.598, 20.941], [7.164, 6.512, 24.868], [5.414, 1.748, 20.427], [7.095, 0.858, 22.339], [5.412, 1.365, 24.314], [9.378, 4.075, 19.27], [1.704, 6.656, 19.183], [1.951, 10.054, 19.071], [8.819, 1.55, 20.588], [0.169, 3.377, 22.135], [3.654, 0.029, 24.147], [7.156, 0.029, 24.159], [5.411, 7.765, 24.734], [8.889, 9.514, 19.92], [3.66, 3.403, 22.123], [7.204, 3.539, 18.056], [3.462, 8.812, 21.068], [3.666, 8.951, 25.45], [7.217, 9.945, 14.883], [8.914, 1.361, 24.33], [0.082, 0.017, 20.425], [8.482, 5.121, 17.546], [3.77, 0.233, 20.324], [3.674, 5.324, 23.13], [3.686, 6.175, 21.261], [1.913, 1.365, 24.312], [0.985, 8.495, 17.024], [1.902, 6.858, 22.933], [5.321, 7.57, 17.265], [3.758, 0.832, 22.292], [7.141, 8.638, 21.41], [3.734, 1.359, 18.438], [1.932, 2.446, 22.528], [5.424, 4.338, 23.627], [0.379, 8.623, 21.102], [0.153, 0.027, 24.157], [5.404, 6.857, 22.928], [3.664, 6.51, 24.871], [5.429, 9.648, 19.947], [0.159, 8.947, 25.459], [5.818, 1.216, 16.467], [7.175, -0.003, 20.498], [7.153, 8.95, 25.459], [9.046, 6.542, 19.072], [1.923, 4.335, 23.629], [0.164, 6.506, 24.877], [7.178, 3.403, 22.114], [7.179, 5.321, 23.13], [7.184, 6.152, 21.22], [6.798, 6.08, 16.836], [9.646, 3.12, 16.832], [5.413, 9.43, 23.598], [5.591, 2.309, 18.386], [0.109, 5.511, 17.44], [1.85, 2.137, 18.571], [8.763, 7.501, 20.897], [5.42, 2.459, 22.525], [1.91, 7.76, 24.739], [2.614, 9.716, 15.223], [0.075, 1.312, 18.814], [0.146, 0.799, 22.297], [8.917, 6.854, 22.932], [8.907, 9.424, 23.613], [2.053, 7.458, 21.008], [2.009, 1.564, 20.573], [8.875, 0.581, 16.873], [1.465, 0.957, 16.769], [0.351, 5.403, 19.251], [7.126, 0.976, 18.624], [5.829, 7.523, 15.144], [1.425, 9.267, 13.887], [3.763, 4.529, 17.355], [7.174, -0.014, 16.498], [3.103, 3.815, 14.098], [9.425, 1.445, 12.177], [2.168, 9.701, 17.184], [5.399, 6.971, 19.082], [2.853, 9.434, 12.609], [1.059, 7.58, 14.13], [0.818, 2.633, 14.3], [4.321, 4.077, 18.973], [8.763, 5.656, 15.481], [6.247, 4.9, 14.245], [3.82, 8.968, 17.399], [6.773, 9.001, 17.42], [7.844, 7.121, 13.259], [1.442, 3.976, 19.436], [0.817, 5.255, 15.154], [5.174, 2.618, 14.314], [7.096, 6.286, 14.821], [3.743, 6.216, 16.756], [4.969, 3.564, 16.517]]}, "run_times": ["melt and quench of 2 cells with the learned potential PET-MAD, 64 runs (172 atoms): 2,326 to 5,954 s each on 4 vCPUs (AMD EPYC, Intel Xeon).", "r²SCAN relaxation, 128 runs (172 atoms): 147 to 1,812 s each on 16 vCPUs (AMD EPYC, Intel Xeon).", "HSE06 single point, 4 runs (172 atoms): 486 to 867 s each on 16 vCPUs (AMD EPYC, Intel Xeon)."]}